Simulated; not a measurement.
{"formula": "C20H16F8I4O4", "space_group": "P-1", "property": "electric field gradients and quadrupole couplings", "method": {"name": "r²SCAN+rVV10", "program": "dft", "known_error": "In our tests on 74 crystals, 83 quadrupole couplings of various elements lay typically 10% from the measured ones, and within 25% four times in five, though small ones can be far off."}, "notes": ["The gradients are for atoms at rest. Vzz is the tensor's principal value of largest size. A coupling is the size of eQVzz/h, for the isotope's tabulated quadrupole moment Q (Stone, IAEA, INDC(NDS)-0833, 2021). A site's number counts its element's sites in the structure's order.", "Spin–orbit coupling is left out, which can move the gradients at and beside I. In our tests it moved some heavy elements' by next to nothing, and Bi's in Bi₂Se₃ by over half.", "Our tests had no ²H. Where water or a CH₃, NH₃ or NH₄ group turns, a measured coupling is an average, and can be far smaller.", "The remaining notes are on the crystal's structure and ground state.", "In a crystal of molecules, the gap in r²SCAN+rVV10 was typically 35 to 45% narrower than by G₀W₀ in our tests."], "caution": "Some of these results are doubtful; see the notes after them.", "values": {"sites": {"C1": {"Vzz_1e21_V_per_m2": 3.74, "asymmetry": 0.08}, "C2": {"Vzz_1e21_V_per_m2": 3.95, "asymmetry": 0.19}, "C3": {"Vzz_1e21_V_per_m2": 3.78, "asymmetry": 0.15}, "C4": {"Vzz_1e21_V_per_m2": 4.04, "asymmetry": 0.11}, "C5": {"Vzz_1e21_V_per_m2": -1.49, "asymmetry": 0.83}, "C6": {"Vzz_1e21_V_per_m2": -1.5, "asymmetry": 0.74}, "C7": {"Vzz_1e21_V_per_m2": 3.79, "asymmetry": 0.61}, "C8": {"Vzz_1e21_V_per_m2": 3.91, "asymmetry": 0.57}, "C9": {"Vzz_1e21_V_per_m2": 4.28, "asymmetry": 0.47}, "C10": {"Vzz_1e21_V_per_m2": 4.24, "asymmetry": 0.51}, "H1": {"Vzz_1e21_V_per_m2": 2.56, "asymmetry": 0.07, "isotope": "2H", "quadrupole_coupling_size_MHz": 0.177, "highest_NQR_line_MHz": 0.136}, "H2": {"Vzz_1e21_V_per_m2": 2.6, "asymmetry": 0.09, "isotope": "2H", "quadrupole_coupling_size_MHz": 0.179, "highest_NQR_line_MHz": 0.138}, "H3": {"Vzz_1e21_V_per_m2": 2.67, "asymmetry": 0.07, "isotope": "2H", "quadrupole_coupling_size_MHz": 0.185, "highest_NQR_line_MHz": 0.142}, "H4": {"Vzz_1e21_V_per_m2": 2.67, "asymmetry": 0.08, "isotope": "2H", "quadrupole_coupling_size_MHz": 0.185, "highest_NQR_line_MHz": 0.142}, "H5": {"Vzz_1e21_V_per_m2": 2.61, "asymmetry": 0.07, "isotope": "2H", "quadrupole_coupling_size_MHz": 0.18, "highest_NQR_line_MHz": 0.138}, "H6": {"Vzz_1e21_V_per_m2": 2.69, "asymmetry": 0.07, "isotope": "2H", "quadrupole_coupling_size_MHz": 0.186, "highest_NQR_line_MHz": 0.143}, "H7": {"Vzz_1e21_V_per_m2": 2.65, "asymmetry": 0.08, "isotope": "2H", "quadrupole_coupling_size_MHz": 0.183, "highest_NQR_line_MHz": 0.141}, "H8": {"Vzz_1e21_V_per_m2": 2.64, "asymmetry": 0.07, "isotope": "2H", "quadrupole_coupling_size_MHz": 0.182, "highest_NQR_line_MHz": 0.14}, "O1": {"Vzz_1e21_V_per_m2": -18.4, "asymmetry": 0.93, "isotope": "17O", "quadrupole_coupling_size_MHz": 11.4, "highest_NQR_line_MHz": 3.05}, "O2": {"Vzz_1e21_V_per_m2": -19.0, "asymmetry": 0.9, "isotope": "17O", "quadrupole_coupling_size_MHz": 11.8, "highest_NQR_line_MHz": 3.16}, "I1": {"Vzz_1e21_V_per_m2": 125, "asymmetry": 0.1, "Vzz_axis": "towards a neighbouring C", "isotope": "127I", "quadrupole_coupling_size_MHz": 2083, "highest_NQR_line_MHz": 624}, "I2": {"Vzz_1e21_V_per_m2": 126, "asymmetry": 0.14, "Vzz_axis": "towards a neighbouring C", "isotope": "127I", "quadrupole_coupling_size_MHz": 2091, "highest_NQR_line_MHz": 625}, "F1": {"Vzz_1e21_V_per_m2": 28.6, "asymmetry": 0.15}, "F2": {"Vzz_1e21_V_per_m2": 28.6, "asymmetry": 0.15}, "F3": {"Vzz_1e21_V_per_m2": 28.8, "asymmetry": 0.14}, "F4": {"Vzz_1e21_V_per_m2": 28.8, "asymmetry": 0.13}}}, "structure": {"cell": {"a": 7.831, "b": 8.091, "c": 10.406, "alpha": 77.54, "beta": 80.06, "gamma": 91}, "sites": [["C", "2i", 0.0417, 0.2199, 0.4414], ["C", "2i", 0.1419, 0.5909, 0.6686], ["C", "2i", 0.1959, 0.2287, 0.5089], ["C", "2i", 0.2315, 0.4957, 0.5691], ["C", "2i", 0.2675, 0.9694, 0.9889], ["C", "2i", 0.3065, 0.1445, 0.9642], ["C", "2i", 0.3257, 0.8827, 0.8896], ["C", "2i", 0.4019, 0.2267, 0.841], ["C", "2i", 0.419, 0.9667, 0.7665], ["C", "2i", 0.457, 0.1393, 0.7421], ["H", "2i", 0.0538, 0.1177, 0.3862], ["H", "2i", 0.0763, 0.8081, 0.4816], ["H", "2i", 0.1337, 0.5156, 0.7703], ["H", "2i", 0.2156, 0.7099, 0.6607], ["H", "2i", 0.209, 0.5522, 0.4683], ["H", "2i", 0.2219, 0.1001, 0.5583], ["H", "2i", 0.3114, 0.282, 0.4351], ["H", "2i", 0.3718, 0.4992, 0.5686], ["O", "2i", 0.0315, 0.3773, 0.3513], ["O", "2i", 0.1624, 0.3245, 0.6092], ["I", "2i", 0.1131, 0.8293, 0.1644], ["I", "2i", 0.2188, 0.2914, 0.1016], ["F", "2i", 0.2934, 0.7161, 0.9086], ["F", "2i", 0.4419, 0.3933, 0.8126], ["F", "2i", 0.4546, 0.7803, 0.3769], ["F", "2i", 0.4721, 0.8831, 0.6707]], "relaxed_in": "r²SCAN+rVV10", "starting_structure": "a measured one from the Crystallography Open Database"}, "ground_state": {"method": "r²SCAN+rVV10", "program": "dft", "energy_above_hull_meV_per_atom": 384, "magnetic_order": "none"}, "notes_on_the_results": {"notes": ["By Löwdin's projections, I1's p orbital along the axis of Vzz holds 1.01 electrons, and the two across it 1.94 each on average; I2's p orbital along the axis of Vzz holds 1.01 electrons, and the two across it 1.94 each on average. These counts move charge from anions to cations, so they compare only between sites with like neighbours, and to about 0.03 electron. In our tests such counts followed large changes of a gradient, but not always those of about 10%.", "Where the asymmetry is near 1, Vzz's sign and axis say little.", "The remaining notes are on the crystal's structure and ground state.", "Its volume ends 7% smaller than in the measured structure from which it began. The calculation leaves out thermal and zero-point expansion."]}, "run_times": {"this_property": ["r²SCAN+rVV10 single point with electric field gradients (52 atoms, 75 k-points): 34 s on 16 vCPUs (Intel Xeon).", "r²SCAN+rVV10 single point (52 atoms, 75 k-points): 70 s on 16 vCPUs (Intel Xeon).", "Together these used 28 vCPU-minutes."]}}